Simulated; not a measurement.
{"formula": "RbInS2", "space_group": "C2/c", "property": "spin–orbit splittings at the band edges", "method": {"name": "r²SCAN with spin–orbit coupling", "program": "our DFT code", "known_error": "In our tests on 11 semiconductors with no atom heavier than tellurium, r²SCAN's split-off energies were typically 5% under the measured ones (in Carrier and Wei, arXiv:cond-mat/0403409), while its gaps are usually too narrow, and its spin splittings have had only one test against measurement (Sakano et al., arXiv:1205.3005)."}, "notes": ["The bands, and so the gap, were made self-consistent with spin–orbit coupling, with no atom moved.", "The crystal has an inversion, which with time reversal keeps every level twofold, so no band's spins are split.", "The remaining notes are on the crystal's structure and ground state.", "The gap in r²SCAN+rVV10 is typically 20 to 30% too narrow, by our tests."], "caution": "The crystal's structure or ground state is in some doubt; see the notes after the results.", "structure": {"cell": {"a": 11.079, "b": 11.079, "c": 15.595, "beta": 100.26}, "sites": [["Rb", "8f", 0.035, 0.1876, 0.3874], ["Rb", "8f", 0.2156, 0.4384, 0.1133], ["In", "8f", 0.1017, 0.1882, 0.6594], ["In", "8f", 0.1469, 0.4367, 0.8408], ["S", "4e", 0, 0.428, 0.25], ["S", "4e", 0, 0.9471, 0.25], ["S", "8f", 0.0467, 0.3129, 0.9391], ["S", "8f", 0.2031, 0.0627, 0.5623], ["S", "8f", 0.2404, 0.1878, 0.2495]], "relaxed_in": "r²SCAN+rVV10", "starting_structure": "a measured one from the Crystallography Open Database"}, "values": {"r²SCAN_gap_without_the_coupling_eV": 2.74, "r²SCAN_gap_with_the_coupling_eV": 2.72, "valence_top_at": "Γ", "conduction_bottom_at": "Γ", "valence_spin_splitting_meV": 0, "valence_spin_splitting_coefficient_α_eV_Å": 0, "conduction_spin_splitting_meV": 0, "conduction_spin_splitting_coefficient_α_eV_Å": 0}, "ground_state": {"method": "r²SCAN+rVV10", "program": "our DFT code", "energy_above_hull_meV_per_atom": 0, "magnetic_order": "none"}, "notes_on_the_results": {"notes": ["Without the coupling, neither edge is a threefold level that lies clear of the other bands, so no split-off energy is given.", "The remaining notes are on the crystal's structure and ground state.", "Only estimates put some other structures of this formula higher, so one may still be lower. They rest partly on a stored DFT result in ABINIT's r²SCAN, shifted by a fit to the scale of our DFT code's r²SCAN+rVV10, and partly on structures that a learned potential relaxed, and DFT didn't."]}, "run_times": {"this_property": ["Our DFT code, r²SCAN single point (32 atoms, 12 k-points): 11 s on 4 vCPUs (AMD EPYC).", "Our DFT code, r²SCAN single point (32 atoms, 48 k-points): 54 s on 16 vCPUs (Intel Xeon).", "Our DFT code, r²SCAN single point with band energies, 5 runs (32 atoms, 12 k-points): from 7 s (bands at 6 k-points) to 14 s (bands at 8 k-points) on 16 vCPUs, summing to 54 s.", "Our DFT code, r²SCAN+SOC single point with band energies (32 atoms, 12 k-points, with a search for the band edges over many further k-points): 50 s on 16 vCPUs (Intel Xeon).", "Together these used 43 vCPU-minutes."]}}